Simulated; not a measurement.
{"formula": "TaCoP", "space_group": "Pnma", "property": "surface energy and work function", "of": {"face": "(0 0 1)", "termination": "Ta, with P at 0.36 Å beneath it as cut"}, "method": {"name": "r²SCAN on a slab", "program": "dft", "known_error": "In our r²SCAN tests on four faces of Fe and Ni, work functions were 0.25 to 1.0 eV too low, and Fe's mean surface energy matched measurement; other magnets' are untested."}, "notes": ["The slab was started in the crystal's magnetic order, and no other was tried at the face.", "The surface stress is rough: in our test on one face of a metal, it went from 0.8 to 1.9 N/m with the mesh and the thickness.", "The moments are sizes, for each element's outermost atoms, however deep those lie. Each is within a sphere whose radius is about 0.4 of its atom's shortest bond, so a change in that bond at the face changes the value by that alone.", "The cut breaks 27.7 Ta–Co (2.74 to 2.83 Å), 18.5 Ta–P (2.59 Å), 9.2 Co–P (2.33 Å) and 9.2 Ta–Ta (3.23 Å) bonds per nm², for the two new faces together.", "The slab is bare and stoichiometric. A learned potential (PET-OMat) chose its cut and starting positions, from which r²SCAN relaxed it. A reconstruction may have been missed, and no other thickness was tried.", "The values leave out spin–orbit coupling.", "The remaining notes are on the crystal's structure and ground state.", "r²SCAN can give a metal moments that are too large, or that the real one lacks, and can choose the wrong order."], "values": {"surface_energy_J_per_m2": 2.63, "work_function_eV": 4.17, "tensile_surface_stress_averaged_over_directions_N_per_m": 4.1, "outer_atoms_move_out_from_slab_middle_A": {"Ta": -0.13}, "moment_within_spheres_of_topmost_atoms_μB": {"Co": 0.91}, "their_moment_within_spheres_in_the_crystal_μB": {"Co": 0.71}}, "structure": {"cell": {"a": 6.073, "b": 3.566, "c": 6.94}, "sites": [["Ta", "4c", 0.0223, 0.25, 0.1717], ["Co", "4c", 0.1439, 0.25, 0.5656], ["P", "4c", 0.2795, 0.25, 0.8796]], "relaxed_in": "r²SCAN", "starting_structure": "a calculated one from the Materials Project", "slab": {"atoms": 24, "thickness_A": 13.9, "surface_cell": {"a": 3.57, "b": 6.07, "gamma": 90.0}}}, "ground_state": {"method": "r²SCAN", "program": "dft", "energy_above_hull_meV_per_atom": 0, "magnetic_order": "ferromagnetic"}, "notes_on_the_results": {"notes": ["Another cut of this face gives 2.4 J/m²."]}, "run_times": {"this_property": ["The learned potential PET-OMat, first guess at the structure, which DFT may not use (12 atoms): 9 s on 4 vCPUs (Intel Xeon).", "The learned potential PET-OMat, screening and relaxations of candidate slabs, 3 runs (at most 96 atoms): from 41 s (1 face) to 2.8 min (13 faces) on 16 vCPUs (AMD EPYC), summing to 4.2 min.", "r²SCAN relaxation in a fixed cell, 5 runs (spin-polarised, cell with vacuum): from 70 s (24 atoms, 66 k-points, 6 steps) to 11 min (48 atoms, 33 k-points, 10 steps) on 16 vCPUs (AMD EPYC), summing to 21 min.", "r²SCAN single point, 9 runs (spin-polarised): from 37 s (12 atoms, 1,440 k-points) to 8.7 min (48 atoms, 64 k-points, cell with vacuum) on 16 vCPUs (AMD EPYC), summing to 21 min.", "Together these used 12 vCPU-hours.", "These runs were for 5 cuts of its faces together."]}}